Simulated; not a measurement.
{"title": "GeH₄(g) → GeH₃* + H*, at the two atoms of one dimer (bare Ge and bare B) on Ge(001)-2×1", "sort": "dissociative adsorption", "process": "epitaxy on Ge from the vapour, or its doping, pretreatment or contamination", "equation": "GeH₄(g) → GeH₃* + H*", "surface": "Ge(001)-2×1: rows of dimers, eight to a cell. It is clean. The site is the two atoms of one dimer (Ge and B), which are bare. In the equation, * marks a group on the surface.", "molecules": ["germane"], "series": [{"series": "dissociative adsorption, as the site's atoms change (reaction: GeH₄(g) → GeH₃* + H*; crystal: Ge; face: (001)-2×1; cover of the other sites: none; site: the two atoms of one dimer)", "what_changes": "the site's atoms", "here": "at the two atoms of one dimer (bare Ge and bare B)"}, {"series": "dissociative adsorption, as the reaction changes (crystal: Ge; face: (001)-2×1; cover of the other sites: none; at the two atoms of one dimer (bare Ge and bare B))", "what_changes": "the reaction", "here": "GeH₄(g) → GeH₃* + H*"}], "method": {"slab": "The slab has 7 atomic layers, and was built at the bulk's r²SCAN+rVV10 lattice constants. Its lowest two layers are held, as is the underside's ending of H. The top's reconstruction and cover were chosen, and weren't tested against others. For this record DFT relaxed all but the 64 held atoms of the slab's 144 (BGe₁₁₁H₃₂), in a periodic cell of 16.00 by 16.00 Å at 90° (2.56 nm²) that is 25 Å high.", "dft": "Plane-wave PAW DFT in our DFT code, with a cutoff of 510 eV (around which the plane waves fade out), the single k-point (0.25, 0.25), Gaussian smearing of 0.02 eV and a dipole correction. Each gas is one molecule in a box, at the same cutoff. Structures were converged on r²SCAN+rVV10's own forces, to 0.03 eV/Å unless a doubt says otherwise, by our optimiser, in which a learned potential only chooses the next point. Each energy is then a single point with a search for lower electronic states, magnetic ones included. The values in HSE06-D3(BJ), rev-vdW-DF2 and RPBE are such single points on r²SCAN+rVV10's structures, and not those methods' own minima or saddles. RPBE has no dispersion term, so can put a state that dispersion binds, as it does a large adsorbed molecule, far too high.", "search": "Paths were searched with the potential PET-MAD (PET-MAD-S 1.6, learned from r²SCAN without spin), with D3(BJ) added. From 2 choices of reacting atoms it relaxed 334 poses with the bonds half made, tried to climb from 24 of them to saddles, and drove the bonds from 46 other starts, and found 17 paths, repeats included. The choices were of these sorts: GeH₃ goes to the Ge atom and H to the B atom; GeH₃ goes to the B atom and H to the Ge atom. Some of those tries were on this slab with its other bare atoms of group IV capped by H, since the potential can let them catch the fragments. A saddle from there was only a first guess on the bare slab. 2 of the lowest paths were then tried in DFT. The record gives one that runs downhill from the gas if there is one, and otherwise the lowest, preferring those without side reactions. Each saddle has a negative curvature in DFT, and was followed down on both sides. A lower path, or another reaction altogether, may exist. Any barrier between the gas and the path's start wasn't searched for in DFT.", "zero_point_terms": "They are harmonic, from the vibrations of 11 atoms at and around the reacting bonds, with all the others held. Each is for r²SCAN+rVV10's own states, and needn't suit a method whose value is between others.", "warnings": "The optimiser's points go through the program's interface for dynamics, which can warn of a trajectory's energy whenever the search jumps to an unrelated structure. A real change of electronic state at a given structure shows against its single point, and is then listed as a doubt."}, "known_errors": ["This sort of step missed our check against measurements. Against 3 measured activation energies of hydrides' and HCl's sticking on Si(001) and Ge(001), with zero-point terms added and the lowest of our mechanisms for each, r²SCAN+rVV10 was off by 0.33 eV on average (98% of their mean size), and too low in each. On the same structures the error was 0.26 eV (77%) in HSE06-D3(BJ), 0.21 eV (62%) in rev-vdW-DF2, 0.19 eV (57%) in RPBE. An apparent activation energy of sticking is only a rough measure of the saddle's energy from the gas.", "In 94 random steps of this kind, a second search with two to four times the tries found a path more than 0.1 eV lower, or one with no barrier, in 6, where barriers averaged 1.0 eV. Six slower ones hadn't ended, and neither search can find a mechanism that wasn't among its routes.", "On our structures, mostly of non-metals, VASP's single points repeated 133 of r²SCAN+rVV10's barriers to 0.008 eV on average (1% of their mean size), and 159 reaction energies to 0.012 eV (1%). A finer k-mesh moved such values by under 0.01 eV on average (under 1%), and by 0.17 eV at most.", "Energies are electronic ones, extrapolated to no smearing, with no zero-point, thermal or entropy terms and no spin–orbit coupling. They hold for this slab and coverage, and the slab's size wasn't varied for this case."], "doubts": ["Some of these results are doubtful; see the notes after them."], "reacting_bonds": {"site_and_mechanism": "GeH₃ goes to the B atom and H to the Ge atom", "bonds_to_form": ["Ge145–B12", "H146–Ge11"], "bonds_to_break": ["Ge145–H146"]}, "outcome": "One saddle was found on the path.", "values": [{"quantity": "barrier", "definition": "The energy of the saddle less that of the path's start.", "eV": {"r²SCAN+rVV10": 0.21, "HSE06-D3(BJ)": 0.16, "rev-vdW-DF2": 0.18, "RPBE": 0.15}, "agreement": "The slab's 3 methods with dispersion span 0.05 eV, or 24% of r²SCAN+rVV10's value.", "zero_point_term_to_add_eV": {"r²SCAN+rVV10": -0.02}}, {"quantity": "saddle's energy from the gas", "definition": "The energy of the saddle less that of the reactants apart. It's negative where the saddle lies below the gas's level.", "eV": {"r²SCAN+rVV10": -0.16, "HSE06-D3(BJ)": -0.31, "rev-vdW-DF2": -0.12, "RPBE": 0.28}, "agreement": "The slab's 3 methods with dispersion agree on the sign, and span 0.19 eV, or 119% of r²SCAN+rVV10's value. RPBE, without dispersion, has the opposite sign to r²SCAN+rVV10.", "zero_point_term_to_add_eV": {"r²SCAN+rVV10": -0.01}}, {"quantity": "reverse barrier, with further reactions", "definition": "The energy of the saddle less that of the path's end. It isn't that of the equation as written, since other bonds have changed too (in the path's end, B12–H146 formed, and Ge11–B12 parted).", "eV": {"r²SCAN+rVV10": 0.94, "HSE06-D3(BJ)": 1.0, "rev-vdW-DF2": 0.97, "RPBE": 0.92}, "agreement": "The slab's 3 methods with dispersion span 0.06 eV, or 6% of r²SCAN+rVV10's value.", "zero_point_term_to_add_eV": {"r²SCAN+rVV10": -0.02}}, {"quantity": "largest rise", "definition": "Each method's own largest rise from one state to a later one, between the reactants and the products, among the states that it calculated. In r²SCAN+rVV10 it's from the path's start to the saddle.", "eV": {"r²SCAN+rVV10": 0.21, "HSE06-D3(BJ)": 0.16, "rev-vdW-DF2": 0.18, "RPBE": 0.28}, "agreement": "The slab's 3 methods with dispersion span 0.05 eV, or 24% of r²SCAN+rVV10's value.", "zero_point_term_to_add_eV": {"r²SCAN+rVV10": -0.02}}, {"quantity": "adsorption energy", "definition": "The energy of the path's start less that of the reactants apart. It's negative where the gas binds, before it reacts. Only places near the reacting sites were searched.", "eV": {"r²SCAN+rVV10": -0.38, "HSE06-D3(BJ)": -0.47, "rev-vdW-DF2": -0.3, "RPBE": 0.14}, "agreement": "The slab's 3 methods with dispersion agree on the sign, and span 0.17 eV, or 45% of r²SCAN+rVV10's value. RPBE, without dispersion, has the opposite sign to r²SCAN+rVV10.", "zero_point_term_to_add_eV": {"r²SCAN+rVV10": 0.01}}, {"quantity": "reaction energy, with further reactions", "definition": "The energy of the path's end less that of the reactants apart. It's negative where the step releases energy. The product is the minimum in which this path ends, and may not be the lowest. It isn't that of the equation as written, since other bonds have changed too (in the path's end, B12–H146 formed, and Ge11–B12 parted).", "eV": {"r²SCAN+rVV10": -1.1, "HSE06-D3(BJ)": -1.31, "rev-vdW-DF2": -1.09, "RPBE": -0.63}, "agreement": "The slab's 3 methods with dispersion agree on the sign, and span 0.22 eV, or 20% of r²SCAN+rVV10's value. RPBE, without dispersion, has the same sign as r²SCAN+rVV10.", "zero_point_term_to_add_eV": {"r²SCAN+rVV10": 0.01}}, {"quantity": "reaction energy to the lowest product found", "definition": "The same equation's energy, to the lowest product of a separate search over sites and conformers, which a learned potential proposed and DFT relaxed. No path to that product was calculated. This case's series take this value. Its route or site, before it relaxed: GeH₃ goes to the Ge atom and H to the B atom. In it Ge11 is bonded to B12, Ge145, Ge23 and Ge27; B12 is bonded to H146, Ge24, Ge28 and Ge11; Ge145 is bonded to H149, H147, H148 and Ge11; H146 is bonded to B12.", "eV": {"r²SCAN+rVV10": -1.87, "HSE06-D3(BJ)": -2.04, "rev-vdW-DF2": -1.64, "RPBE": -1.27}, "agreement": "The slab's 3 methods with dispersion agree on the sign, and span 0.40 eV, or 21% of r²SCAN+rVV10's value. RPBE, without dispersion, has the same sign as r²SCAN+rVV10."}], "rate_constants": {"about": "log₁₀ of rates in s⁻¹ over one saddle at one site, by harmonic transition-state theory. Each takes its method's energies, and r²SCAN+rVV10's quantum vibrations of the atoms that the zero-point terms cover, with those under 50 cm⁻¹ raised to that. The spread is that of the methods with dispersion. It isn't the whole error, since tunnelling, other paths, anharmonic motion and the other atoms' entropy are left out. None is given where a barrier is too low for the theory, or from a molecule that the method binds by under 3kT. They haven't been checked against measurements, and aren't rates of growth or etching.", "tables": [{"of": "From the gas over the saddle. It's for a free site and an ideal gas at 1 Torr, and holds while adsorbed molecules mostly desorb again. None is given where they would mostly fill the site.", "rates": [{"celsius": 300, "log10_per_second": {"r²SCAN+rVV10": null, "HSE06-D3(BJ)": null, "rev-vdW-DF2": 4.6, "RPBE": 1.1}}, {"celsius": 400, "log10_per_second": {"r²SCAN+rVV10": null, "HSE06-D3(BJ)": null, "rev-vdW-DF2": 4.6, "RPBE": 1.5}}, {"celsius": 500, "log10_per_second": {"r²SCAN+rVV10": null, "HSE06-D3(BJ)": null, "rev-vdW-DF2": 4.6, "RPBE": 1.9}}]}, {"of": "From the path's start over the saddle. The molecule can desorb instead, so this doesn't rank gases by how readily they react.", "rates": [{"celsius": 300, "log10_per_second": {"r²SCAN+rVV10": 11.0, "HSE06-D3(BJ)": 11.4, "rev-vdW-DF2": 11.3, "RPBE": null}, "spread_in_decades": 0.4}, {"celsius": 400, "log10_per_second": {"r²SCAN+rVV10": 11.3, "HSE06-D3(BJ)": 11.6, "rev-vdW-DF2": 11.5, "RPBE": null}, "spread_in_decades": 0.3}, {"celsius": 500, "log10_per_second": {"r²SCAN+rVV10": 11.5, "HSE06-D3(BJ)": 11.8, "rev-vdW-DF2": 11.7, "RPBE": null}, "spread_in_decades": 0.3}]}]}, "notes": ["The first search's path had its top at -0.16 eV from the reactants apart in r²SCAN+rVV10, and a saddle at which none of the step's bonds was clearly changing. So the search was repeated from another seed. That gave a path whose saddles and end reach -0.16 eV, and whose last energy, with any further reactions, is -1.10 eV. It was less sound or not clearly better, so this record gives the first. The first's last energy is -1.10 eV.", "HSE06-D3(BJ)'s values are less sure, since the program warned of the path's start (dispersion reference change)."], "states": {"about": "All of these are r²SCAN+rVV10's, unless a key names another method. An atom's number is its place in the cell, and a bonded neighbour is any atom within about 1.3 times the sum of the covalent radii, which at a saddle can be a mere contact. Energies count from the surface before the step, with any arriving gas far away. An imaginary wavenumber is from DFT's curvature along a direction that the optimiser's model gave, so its size is a lower limit. Stiff vibrations are the harmonic ones above 1300 cm⁻¹, of the atoms around the reacting bonds alone. Bader's charges are left out where their basins were doubtful, and on a slab with covalent bonds between like atoms, where their signs can mislead. Löwdin's are on another scale, and are too positive by the electrons that their orbitals miss, as their mean shows. Atoms' moments are Hirshfeld's. A slab's gap and edges are those of the whole thin slab at its k-points, surface states and underside included, so they aren't the material's own. Those points omit Γ, so they can overstate even the slab's gap, and serve only to compare states. Where a molecule has no bound empty level, its LUMO is a state of its box. The dipole is the whole cell's, and is positive where its positive end is on top.", "in_order": [{"state": "the surface before the step", "is": "a minimum", "bonded_neighbours_Å": {"Ge11": "B12 2.05, Ge23 2.45, Ge27 2.45", "B12": "Ge11 2.05, Ge28 2.06, Ge24 2.06"}, "loewdin_charges_e": {"Ge11": 0.2, "B12": -0.42, "mean of all atoms": 0.03}, "moments_muB": {"cell": 1.0, "Ge11": 0.34, "B12": 0.18}, "gap_eV": {"r²SCAN+rVV10": 0.49, "HSE06-D3(BJ)": 0.75}, "band_edges_from_the_vacuum_eV": {"r²SCAN+rVV10": {"highest_filled": -4.86, "lowest_empty": -4.37}, "HSE06-D3(BJ)": {"highest_filled": -4.89, "lowest_empty": -4.14}}, "dipole_e_Å": -0.07}, {"state": "the arriving gas", "is": "a molecule of GeH₄", "lengths_Å": {"Ge145–H146": 1.52}, "stiff_vibrations_per_cm": [2165, 2175, 2176, 2176], "bonded_neighbours_Å": {"Ge145": "H146 1.52, H149 1.52, H148 1.52, H147 1.52", "H146": "Ge145 1.52"}, "loewdin_charges_e": {"Ge145": 0.39, "H146": -0.04, "mean of all atoms": 0.04}, "homo_lumo_gap_eV": {"r²SCAN+rVV10": 8.5, "HSE06-D3(BJ)": 8.66}}, {"state": "the path's start", "is": "a minimum", "energy_eV": -0.38, "lengths_Å": {"Ge145–B12": 4.59, "H146–Ge11": 4.97, "Ge145–H146": 1.52}, "stiff_vibrations_per_cm": [1816, 2157, 2181, 2192], "bonded_neighbours_Å": {"Ge11": "B12 2.05, Ge23 2.45, Ge27 2.46", "B12": "Ge11 2.05, Ge24 2.06, Ge28 2.06", "Ge145": "H148 1.52, H146 1.52, H147 1.52, H149 1.58", "H146": "Ge145 1.52"}, "loewdin_charges_e": {"Ge11": 0.2, "B12": -0.43, "Ge145": 0.47, "H146": -0.04, "mean of all atoms": 0.03}, "moments_muB": {"cell": 1.0, "Ge11": 0.34, "B12": 0.18}, "gap_eV": {"r²SCAN+rVV10": 0.5, "HSE06-D3(BJ)": 0.75}, "dipole_e_Å": 0.18}, {"state": "the saddle", "is": "a saddle", "energy_eV": -0.16, "lengths_Å": {"Ge145–B12": 3.28, "H146–Ge11": 3.09, "Ge145–H146": 1.55}, "angles_deg": {"H146–Ge145–B12": 24, "Ge145–H146–Ge11": 178}, "imaginary_wavenumber_per_cm": 148, "stiff_vibrations_per_cm": [1887, 2126, 2155, 2169], "bonded_neighbours_Å": {"Ge11": "B12 2.08, Ge23 2.46, Ge27 2.46", "B12": "Ge11 2.08, Ge28 2.08, Ge24 2.08", "Ge145": "H148 1.52, H147 1.52, H149 1.53, H146 1.55", "H146": "Ge145 1.55"}, "loewdin_charges_e": {"Ge11": 0.15, "B12": -0.4, "Ge145": 0.42, "H146": -0.03, "mean of all atoms": 0.03}, "moments_muB": {"cell": 1.0, "Ge11": 0.44}, "gap_eV": {"r²SCAN+rVV10": 0.47, "HSE06-D3(BJ)": 0.77}, "dipole_e_Å": 0.07}, {"state": "the path's end", "is": "a minimum", "energy_eV": -1.1, "lengths_Å": {"Ge145–B12": 2.06, "H146–Ge11": 1.87, "Ge145–H146": 2.73}, "stiff_vibrations_per_cm": [1780, 2049, 2090, 2099], "bonded_neighbours_Å": {"Ge11": "H146 1.87, Ge27 2.48, Ge23 2.48", "B12": "H146 1.30, Ge145 2.06, Ge28 2.09, Ge24 2.09", "Ge145": "H147 1.53, H148 1.53, H149 1.54, B12 2.06", "H146": "B12 1.30, Ge11 1.87"}, "loewdin_charges_e": {"Ge11": 0.21, "B12": -0.55, "Ge145": 0.38, "H146": 0.03, "mean of all atoms": 0.03}, "moments_muB": {"cell": 1.0, "Ge11": 0.45}, "gap_eV": {"r²SCAN+rVV10": 0.48, "HSE06-D3(BJ)": 0.76}, "dipole_e_Å": -0.2, "other_bonds_since_the_reactants": "B12–H146 formed, and Ge11–B12 parted"}]}, "structures": {"about": "Positions in Å of the reacting groups and the atoms that hold them, with the vacuum along +z. The slab is periodic in its plane, so two bonded atoms may be printed a cell apart. The minima and saddles are r²SCAN+rVV10's.", "the path's start": "Ge11 9.03 8.00 14.97; B12 11.05 8.00 14.65; Ge23 8.10 5.89 14.14; Ge24 11.90 6.19 14.13; Ge27 8.10 10.11 14.13; Ge28 11.90 9.81 14.12; Ge145 14.74 7.81 17.37; H146 13.78 8.40 16.36; H147 14.68 8.54 18.71; H148 14.59 6.31 17.51; H149 16.20 8.05 16.83", "the saddle": "Ge11 9.02 8.00 15.06; B12 11.08 8.00 14.74; Ge23 8.12 5.90 14.14; Ge24 11.88 6.19 14.10; Ge27 8.12 10.09 14.13; Ge28 11.88 9.81 14.10; Ge145 13.05 7.95 17.36; H146 11.69 8.01 16.61; H147 13.15 9.15 18.29; H148 13.13 6.64 18.12; H149 14.13 8.01 16.29", "the path's end": "Ge11 8.44 8.00 15.34; B12 11.57 8.00 15.14; Ge23 8.11 5.87 14.10; Ge24 11.91 6.22 14.09; Ge27 8.10 10.13 14.10; Ge28 11.91 9.78 14.09; Ge145 12.60 8.00 16.92; H146 10.30 8.00 15.44; H147 12.35 9.25 17.77; H148 12.32 6.76 17.78; H149 14.11 7.98 16.62"}, "notes_on_the_results": {"doubts": ["At the path's end both halves lie nearest to B12, for the atoms' sizes. So one hasn't wholly moved to its own site, and the way on to there wasn't calculated.", "By the path's end, B12–H146 formed, and Ge11–B12 parted too. The equation doesn't show that, and the energies include it.", "One of the potential's lowest adsorbed complexes reacted as DFT relaxed it, by this step or another, so there may be a way with no barrier, or a deeper well before the saddle.", "At the saddle none of the step's own bonds is clearly forming or breaking: each is either well beyond a bond's length or little changed by the unstable mode, in which H146 moves most. So it's either a very loose saddle or that of another motion on the way, such as a group's turning. Values that rest on it are this path's, and a better path may lie lower."]}, "run_times": ["relaxations with the learned potential PET-MAD and D3(BJ) (144 atoms): 30 s on 8 vCPUs (Intel Xeon).", "a run of our DFT code that needed more memory, 20 runs (144 to 149 atoms): 326 to 1,492 s each on 16 vCPUs (AMD EPYC, Intel Xeon).", "r²SCAN+rVV10 relaxation in our DFT code, with the learned potential PET-MAD choosing the steps, 11 runs (144 to 149 atoms): 231 to 1,351 s each on 32 vCPUs (AMD EPYC, Intel Xeon).", "r²SCAN+rVV10 single point in our DFT code, with a search for lower electronic states, 18 runs (144 to 149 atoms): 245 to 1,746 s each on 16 vCPUs (AMD EPYC, AMD EPYC 9755, Intel Xeon, Intel Xeon 6975P-C).", "search for the step's paths with the learned potential PET-MAD and D3(BJ), 6 runs (149 to 163 atoms): 3,629 to 10,419 s each on 16 vCPUs (AMD EPYC, Intel Xeon).", "r²SCAN+rVV10 relaxation of a molecule in our DFT code, with the learned potential PET-MAD choosing the steps (5 atoms): 18 s on 8 vCPUs (AMD EPYC).", "r²SCAN+rVV10 single point of a molecule in our DFT code, with a search for lower electronic states (5 atoms): 19 s on 8 vCPUs (AMD EPYC).", "r²SCAN+rVV10 search for saddles and their ends in our DFT code, with the learned potential PET-MAD choosing the steps, 2 runs (149 atoms): 8,508 to 8,913 s each on 32 vCPUs (AMD EPYC, Intel Xeon).", "rev-vdW-DF2 single point of a molecule in our DFT code, with a search for lower electronic states (5 atoms): 11 s on 8 vCPUs (AMD EPYC).", "RPBE single point of a molecule in our DFT code, with a search for lower electronic states (5 atoms): 6 s on 8 vCPUs (AMD EPYC).", "HSE06-D3(BJ) single point of a molecule in our DFT code, with a search for lower electronic states (5 atoms): 16 s on 8 vCPUs (AMD EPYC).", "rev-vdW-DF2 single point in our DFT code, with a search for lower electronic states, 2 runs (144 to 149 atoms): 371 to 608 s each on 16 vCPUs (AMD EPYC, Intel Xeon Platinum 8488C).", "RPBE single point in our DFT code, with a search for lower electronic states, 2 runs (144 to 149 atoms): 298 to 373 s each on 16 vCPUs (AMD EPYC, Intel Xeon 6975P-C).", "HSE06-D3(BJ) single point in our DFT code, with a search for lower electronic states, 2 runs (144 to 149 atoms): 40 to 50 s each on one H100.", "rev-vdW-DF2 single points on 3 structures in our DFT code, with a search for lower electronic states, 2 runs (149 atoms): 1,169 to 1,642 s each on 16 vCPUs (AMD EPYC, Intel Xeon).", "RPBE single points on 3 structures in our DFT code, with a search for lower electronic states, 2 runs (149 atoms): 653 to 1,629 s each on 16 vCPUs (AMD EPYC, Intel Xeon).", "HSE06-D3(BJ) single points on 3 structures in our DFT code, with a search for lower electronic states, 2 runs (149 atoms): 119 to 159 s each on one H100.", "r²SCAN+rVV10 force constants by finite differences in our DFT code, 7 runs (144 to 149 atoms): 1,511 to 8,514 s each on 32 vCPUs (AMD EPYC, Intel Xeon).", "r²SCAN+rVV10 force constants by finite differences in our DFT code (5 atoms): 53 s on 8 vCPUs (AMD EPYC).", "search for the lowest product with the learned potential PET-MAD and D3(BJ) (149 atoms): 445 s on 16 vCPUs (AMD EPYC)."]}